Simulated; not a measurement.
{"step": "SiCl3N(CH3)2* → SiCl2N(CH3)2* + Cl*", "face": "IrSi(011)", "about": "Part of a network of reactions for the thermal atomic layer deposition of IrSi on itself. The slab was cut from the crystal at rev-vdW-DF2's lattice (a = 5.556, b = 3.295, c = 6.265 Å), and is 7.4 Å thick, with its lowest 50% of atoms held and Si outermost. In rev-vdW-DF2 it had the lowest surface energy, by only 1 to 3%, of 38 endings of 9 low-index faces that aren't polar, each in its smallest cell, at chemical potentials midway between those of the film's equilibria with its two neighbouring solids. In rev-vdW-DF2's tests of this slab with Cl, CO and an adatom, a finer k-mesh than the energies' moved an energy of adsorption by up to 0.03 eV (1.6%), and more held layers by 0.07 eV (4.1%), where the percentages are of those energies' mean size.", "method": "Plane-wave PAW DFT in our DFT code. rev-vdW-DF2 made the structures and vibrations, from starts that learned potentials proposed, and r²SCAN+rVV10, optB88-vdW and RPBE are single points on those structures. optB88-vdW is close kin to rev-vdW-DF2, so their agreement shows little, and RPBE has no dispersion, so it binds large fragments too weakly. A star marks what is adsorbed. Each fragment is alone in its cell on a clean face, where a film that grows is crowded and rough. Energies are electronic, with no zero-point energy unless they say so. The slab is Ir48Si48, with its lowest 48 atoms held, in a cell of 1.57 nm² by 25 Å, with a dipole correction. Its k-mesh is 2×2 shifted for structures and 2×2 shifted for energies, which are extrapolated from a Gaussian smearing of 0.2 eV. Each energy had a search for lower electronic states. rev-vdW-DF2's also tested for a magnet, and the other methods have spin only where it found one. Wavenumbers are with the slab held still, so by the reduced mass the stretch of a bond to one of its atoms is too low, by up to about half where that atom is much the lighter. Reactants and products are each at their lowest found, and apart, from runs that aren't among those timed here. For a metal complex that any cycle doses, a whole silane, H2, O2, O3 and N2O, that is only among the forms in which it lands from the gas. Free molecules and solids were relaxed in rev-vdW-DF2 too, in cells and meshes of their own, and each method has one cutoff for them and the slab. Atoms count as bonded within 1.22 times the sum of their covalent radii plus 0.1 Å, and hollows of different stacking aren't told apart.", "search": "The learned potential PET-MAD began 18 scans and 40 guesses with the bonds half made, and refined the lowest, which it also tried at 24 other places. Another learned potential climbed from 32 copies of the lowest tops. DFT tried 3 of the lowest paths, and a lower one may exist. Moves between sites and conformers are taken to be faster than the step. One calculator jumped between all these structures, which is the likely cause of any warning on its trajectory's energy.", "known_errors": ["Against 15 barriers of small molecules on Ru, Rh, Ir and NiAl, derived from measurements (three are those of functionals that match molecular beams, one of them RPBE), the mean absolute error was 0.41 eV (46% of the mean size) in rev-vdW-DF2, 0.50 (55%) in r²SCAN+rVV10, 0.35 (39%) in optB88-vdW and 0.16 (18%) in RPBE. On average rev-vdW-DF2 put the 7 from the gas 0.56 eV (77%) too low, the 5 splittings on the surface 0.29 eV (31%) too low and the 3 recombinations 0.28 eV (22%) too high. In rev-vdW-DF2, 29 differences between them of over 0.2 eV (0.87 on average) were 58% off, and 86% had the right sign. So rev-vdW-DF2 missed our pass mark (0.2 eV and 25%, with differences under 50% off and 85% right in sign). RPBE met it. Trends between faces are barely tested. No measured case had a halogen, a precursor or a large ligand, or was on Mo or a silicide.", "A random 162 steps were searched again on PET-MAD alone, about three times as hard and from another seed. In rev-vdW-DF2 its top was over 0.1 eV lower (about 14% of a typical barrier) in 24, and that much higher in 11. Only 10 of the lower ones were converged saddles that lead to the products, and those were at most 0.5 eV lower.", "As a test of the program alone, VASP made r²SCAN+rVV10 single points on the same structures for 1099 steps of smaller fragments without spin. Its barriers differed from our DFT code's by a mean 0.004 eV (0.6% of their mean size), and by at most 0.03."], "outcome": "The top is a saddle that was converged on DFT's forces, with a negative curvature along its mode. DFT relaxations from its two sides gave the structures before and after it. Those could stop at 0.05 eV/Å, so either may be a shelf and no true minimum.", "top_above_the_reactants_eV": {"rev-vdW-DF2": 0.34, "r²SCAN+rVV10": 0.34, "optB88-vdW": 0.4, "RPBE": 0.51, "range": "0.17 eV, 43% of their mean size (0.06 eV without RPBE)"}, "top_above_the_free_molecule_eV": {"rev-vdW-DF2": -0.73, "r²SCAN+rVV10": -0.96, "optB88-vdW": -0.73, "RPBE": 0.83, "range": "1.79 eV, 220% of their mean size (0.23 eV without RPBE)", "signs": "differ, but only by RPBE's"}, "reaction_energy_eV": {"rev-vdW-DF2": -1.92, "r²SCAN+rVV10": -2.12, "optB88-vdW": -1.82, "RPBE": -1.79, "range": "0.33 eV, 17% of their mean size (0.30 eV without RPBE)", "signs": "agree"}, "rates": {"about": "By transition-state theory, at kT/h over the highest in free energy of the top and the two sides, with no tunnelling, diffusion or count of equivalent paths. Where two fragments meet, a constant is per site, and is to be multiplied by both coverages. The adsorbate's atoms vibrate harmonically on a rigid slab, with imaginary modes and those under 50 cm⁻¹ raised to that, which understates the entropy of what is loosely bound.", "°C": [200, 300, 400], "forward": {"rev-vdW-DF2_zero_point_change_to_the_top_eV": -0.02, "rev-vdW-DF2_prefactor_over_the_top_at_300_°C_per_s": "1.7e+12", "log10_rate_constant_per_s": {"rev-vdW-DF2": [8.8, 9.4, 9.9], "r²SCAN+rVV10": [8.7, 9.3, 9.8], "optB88-vdW": [8.1, 8.9, 9.4], "RPBE": [7.0, 7.9, 8.6], "range": [1.8, 1.5, 1.3], "range_without_RPBE": [0.7, 0.5, 0.5]}}, "backward": {"rev-vdW-DF2_zero_point_change_to_the_top_eV": -0.01, "rev-vdW-DF2_prefactor_over_the_top_at_300_°C_per_s": "3.5e+12", "log10_rate_constant_per_s": {"rev-vdW-DF2": [-11.3, -7.1, -4.2], "r²SCAN+rVV10": [-13.6, -9.0, -5.8], "optB88-vdW": [-11.0, -6.9, -4.0], "RPBE": [-11.9, -7.6, -4.6], "range": [2.6, 2.1, 1.8], "range_without_RPBE": [2.6, 2.1, 1.8]}}, "from_the_gas": {"about": "Of an ideal gas that is trapped at every collision, and then either leaves or takes this step, on 15 sites a nm².", "collisions_per_site_and_s_at_10_Pa": [6000.0, 5500.0, 5100.0], "log10_chance_per_collision": {"rev-vdW-DF2": [-0.1, -0.6, -1.3], "r²SCAN+rVV10": [0.0, 0.0, -0.1], "optB88-vdW": [-0.1, -0.6, -1.3], "RPBE": [-16.0, -14.2, -13.0], "range": [16.0, 14.2, 12.9], "range_without_RPBE": [0.1, 0.6, 1.2]}}}, "in_rev-vdW-DF2": {"apart": {"SiCl3N(CH3)2*": "N to 1 Si", "SiCl2N(CH3)2*": "N to 1 Si; Si to 1 Ir and 1 Si", "Cl*": "Cl to 1 Si"}, "along_the_path": {"before": {"eV_against_the_top_on_the_structures_mesh": -0.33, "parting_Si10–Cl11_Å": 2.03, "bonded": "N to 1 Si"}, "top": {"eV_against_the_top_on_the_structures_mesh": 0.0, "parting_Si10–Cl11_Å": 2.13, "bonded": "N to 1 Si; Cl to 1 Si"}, "after": {"eV_against_the_top_on_the_structures_mesh": -1.75, "parting_Si10–Cl11_Å": 3.78, "bonded": "N to 1 Si; Si to 1 Ir and 1 Si; Cl to 1 Si"}}, "at_the_top": {"bonds_to_the_slab_Å": {"N5–Si(s)": [1.97], "Cl11–Si(s)": [2.6]}, "own_bonds_Å": {"C1–N5": 1.5, "N5–C6": 1.5, "N5–Si10": 1.86, "Si10–Cl11": 2.13, "Si10–Cl12": 2.05, "Si10–Cl13": 2.11}, "bader_charge_e": -0.22, "bader_charges_e": {"C1": 0.25, "N5": -1.53, "C6": 0.25, "Si10": 2.67, "Cl11": -0.69, "Cl12": -0.72, "Cl13": -0.72}, "work_function_eV": {"clean": 4.95, "with_it": 4.48}, "largest_move_of_a_slab_atom_Å": 0.12, "wavenumbers_cm-1": "98i 26 55 60 86 97 117 147 204 228 233 238 272 280 298 305 404 428 511 561 595 841 968 1073 1085 1147 1197 1376 1403 1413 1422 1439 1443 2932 2939 3010 3023 3031 3052", "structure_Å": "C1 0.00 0.00 2.47; H2 -0.36 0.95 2.06; H3 -0.08 -0.01 3.57; H4 -0.60 -0.81 2.04; N5 1.44 -0.16 2.07; C6 2.23 0.96 2.70; H7 2.06 0.96 3.79; H8 1.88 1.90 2.25; H9 3.29 0.83 2.49; Si10 2.13 -1.81 2.57; Cl11 0.82 -3.49 2.52; Cl12 4.16 -1.98 2.45; Cl13 1.94 -1.60 4.66; Si(s) 1.60 -0.14 0.11; Si(s) 0.34 -3.54 -0.03"}}, "notes": ["SiCl3N(CH3)2* is taken as it lands from the gas, with no full bond from its Si to the slab. A form with one may be much lower, and may be the one in which it lands on another face.", "In RPBE the reactant lies above the free molecule at this structure, so that method's rates here mean little."], "run_times": ["a search for a fragment's poses with the learned potential PET-MAD (109 atoms): 939 s on 16 vCPUs (AMD EPYC).", "a search for a step's saddles with the learned potential PET-MAD (109 atoms): 1,748 s on 16 vCPUs (Intel Xeon).", "rev-vdW-DF2 search for a saddle and its ends in our DFT code, with the learned potential PET-MAD choosing the steps (109 atoms): 1,074 s on 16 vCPUs (AMD EPYC).", "rev-vdW-DF2 relaxation of a slab in our DFT code (96 atoms): 55 s on 16 vCPUs (AMD EPYC).", "rev-vdW-DF2 single point on a slab in our DFT code, with a search for lower electronic states, 3 runs (96 to 109 atoms): 29 to 380 s each on 16 vCPUs (AMD EPYC, Intel Xeon).", "r²SCAN+rVV10 single point on a slab in our DFT code, with a search for lower electronic states, 2 runs (96 to 109 atoms): 116 to 158 s each on 16 vCPUs (AMD EPYC).", "optB88-vdW single point on a slab in our DFT code, with a search for lower electronic states, 2 runs (96 to 109 atoms): 31 to 50 s each on 16 vCPUs (AMD EPYC).", "RPBE single point on a slab in our DFT code, with a search for lower electronic states, 2 runs (96 to 109 atoms): 21 to 31 s each on 16 vCPUs (AMD EPYC).", "searches for saddles and their ends with a learned potential, and not DFT (109 atoms): 20 s on one shared H100.", "rev-vdW-DF2 force constants of an adsorbate by finite differences in our DFT code, 3 runs (109 atoms): 596 to 2,939 s each on 16 vCPUs (AMD EPYC, Intel Xeon)."]}